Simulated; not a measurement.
{"formula": "CaPdAuGa2", "space_group": "I-4m2", "property": "optical response and colour of a metal", "method": {"name": "r²SCAN", "program": "dft", "known_error": "In our tests on 21 metals, its reflectance near 633 nm missed the measured one by 4 percentage points in the median, but by 19 to 28 in copper, TiN and AuAl₂, and in an earlier test by 38 in VN."}, "notes": ["The spectrum is that of independent particles, without local fields or spin–orbit coupling. The free electrons' damping isn't calculated, but taken as 0.1 eV. The transitions between bands are smeared by 0.1 eV, and their lifetimes, which would smooth peaks and dips, are left out.", "A reflectance is a flat surface's at normal incidence, and the colour is that of its mirror reflection in daylight. They and ε are means over polarisations. The film is free-standing and has that mean ε, and the sunlight is AM1.5G. The sphere is far smaller than the wavelength, and a value for a range is a mean over photon energy.", "r²SCAN puts the filled d bands of Au too high, so any transitions from them begin too low, in a true metal by some tenths of an eV.", "The lowest plasmon is taken as the first energy at which ε₁ rises through zero with an ε₂ under 2, or under 5 if that zero is sharp. The strongest peak of energy loss can lie far higher. Over 8 eV ε₁ often grazes zero, so the plasmon can be many eV wide, and another zero could have counted. Its energy hasn't been tested against measurement."], "values": {"unscreened_plasma_energy_of_free_electrons_eV": 5.94, "least_unscreened_plasma_energy_over_polarisations_eV": 5.75, "polarisation_of_plasmon_and_onset": "none, as they are those of the mean ε", "lowest_plasmon_eV": 11.95, "interband_onset_eV": null, "reflectance_percent": {"450 nm": 57, "550 nm": 72, "633 nm": 70, "650 nm": 72}, "permittivity_at_633_nm": {"ε1": -11, "ε2": 10}, "interband_ε2": {"0.5 eV": 85, "0.75 eV": 36, "1 eV": 38, "1.25 eV": 24, "1.5 eV": 14, "2 eV": 9.9, "3 eV": 4.9, "5 eV": 6.3}, "plasmonic_quality_−ε1/ε2_at_633_nm": 1.1, "colour_CIELAB": {"L*": 87, "a*": -5, "b*": 11, "C*": 12}, "sunlight_absorbed_by_an_opaque_piece_percent": 27, "daylight_through_a_10_nm_film_percent": 38, "width_of_hyperbolic_range_eV": 0.0, "absorption_of_a_small_sphere_in_water_um2_per_um3": {"400 to 700 nm": 36, "700 to 1350 nm": 3.5}, "mean_interband_ε2_from_800_to_2500_nm": 36}, "structure": {"cell": {"a": 4.426, "c": 10.028}, "sites": [["Ca", "2a", 0, 0, 0], ["Pd", "2c", 0, 0.5, 0.25], ["Au", "2d", 0, 0.5, 0.75], ["Ga", "4e", 0, 0, 0.3745]], "relaxed_in": "r²SCAN", "starting_structure": "a calculated one from the Alexandria database"}, "ground_state": {"method": "r²SCAN", "program": "dft", "energy_above_hull_meV_per_atom": 68, "magnetic_order": "none"}, "notes_on_the_results": {"notes": ["The free electrons' plasma energy is 5.94 eV (6.0 across c and 5.8 along c). The mean ε₁ first rises through zero at 3.68 eV, but with an ε₂ of 4.8 that is too damped to count as a plasmon. With such a loss a zero counts only if its width is under a fifth of its energy, and this one's width is 2.34 eV. The lowest zero that is sharp, or has little loss, is the plasmon at 11.95 eV.", "Up to 8 eV, the mean ε₂ of the transitions between bands has a local peak of 6.7 at 4.8 eV. It is already over 1 at 0.3 eV, the lowest energy that is looked at, so no onset is given. A clear window, in which it stays under 1 just above the plasmon, is looked for only where the plasmon lies under 5 eV.", "At 633 nm, by axis, ε is −8.9 + 12i across c and −15 + 6.4i along c. Depending on the polarisation, it reflects 64% across c and 83% along c, a contrast of 19 points.", "Between 0.5 and 5 eV, a small sphere of it in water absorbs with its most prominent peak at 2.93 eV, where its cross-section for each volume is 72 μm² per μm³ and ε is −3.2 + 2.7i for the polarisation that absorbs most. The sphere's plasmon needs ε₁ near −3.5 and a small ε₂.", "From 4.84 eV to 5.62 eV, ε₁ is negative for one polarisation and positive for another, and that is the widest of several such stretches. But to count as hyperbolic it has to be larger in size than ε₂ in both, and no such range is 0.05 eV wide. Within that stretch it comes nearest at 5.28 eV, where ε is −1.4 + 6.1i across c and 1.4 + 5.7i along c."]}, "run_times": {"this_property": ["r²SCAN single point with independent-particle optics (5 atoms, 600 k-points, 78 bands, k·p interpolation between the k-points): 56 s on 4 vCPUs (Intel Xeon)."]}}